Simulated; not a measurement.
{"formula": "ZnCr2O4", "space_group": "Fd-3m", "property": "the elastic constants, and the bulk, shear and Young's moduli", "method": {"name": "small strains, starting from the crystal as relaxed in rev-vdW-DF2", "program": "VASP 6.6.1", "run_in": "rev-vdW-DF2", "as_run": ["VASP strained the relaxed crystal, in rev-vdW-DF2."], "in_general": "The cell is strained slightly along each independent direction, its atoms are relaxed, and the elastic constants are read from the stresses, in the ground state's own method and magnetic order. The moduli are Hill's means for a dense polycrystal at 0 K. They say how a perfect crystal gives at first, and nothing of when it yields or breaks. Our DFT code, VASP or ABINIT gives the forces and stresses, and our own scripts fit the constants to them. Outside our DFT code they also relax the atoms, and they correct VASP's stress for its cutoff."}, "notes": ["VASP strained the relaxed crystal, in rev-vdW-DF2."], "values": {"bulk_modulus_in_GPa": 186, "shear_modulus_in_GPa": 63, "Young's_modulus_in_GPa": 170}, "structure": {"origin_choice": 2, "cell": {"a": 8.329}, "sites": [["Zn", "8a", 0.125, 0.125, 0.125], ["Cr", "16d", 0.5, 0.5, 0.5], ["O", "32e", 0.2613, 0.2613, 0.2613]], "relaxed_in": "rev-vdW-DF2", "starting_structure": "a measured one from the Crystallography Open Database"}, "notes_on_the_results": {"notes": ["Elastic constants in GPa (atoms relaxed under strains of about 1%, averaged over magnetic domains): C₁₁ = 256, C₁₂ = 151, C₄₄ = 71.2.", "A polycrystal, by Hill's mean: bulk modulus 186 GPa, shear modulus 62.9 GPa, Young's modulus 170 GPa, Poisson's ratio 0.35."]}, "run_times": {"this_calculation": ["The learned potential PET-OMat, finite-difference Hessian to precondition DFT's relaxation, 5 runs (28 atoms): 11 to 16 s each on 4 vCPUs (AMD EPYC), summing to 67 s.", "VASP, rev-vdW-DF2 relaxation in a fixed cell for the elastic constants, 5 runs (28 atoms, 64 k-points, spin-polarised): from 5.8 min (2 steps) to 21 min (4 steps) on 32 vCPUs, summing to 82 min.", "Together these used 44 vCPU-hours."]}}